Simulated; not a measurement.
{"formula": "LiBa4Bi3O12", "space_group": "Im-3m", "property": "electric field gradients and quadrupole couplings", "method": {"name": "r²SCAN", "program": "dft", "known_error": "In our tests on 74 crystals, 83 quadrupole couplings of various elements lay typically 10% from the measured ones, and within 25% four times in five, though small ones can be far off."}, "notes": ["The gradients are for atoms at rest. Vzz is the tensor's principal value of largest size. A coupling is the size of eQVzz/h, for the isotope's tabulated quadrupole moment Q (Stone, IAEA, INDC(NDS)-0833, 2021, and for Bi arXiv:2503.19488). A site's number counts its element's sites in the structure's order. The gradients are calculated with harder PAW data than usual, which can change the gradients at elements other than Bi by about a tenth.", "Spin–orbit coupling is left out, which can move the gradients at and beside Bi. In our tests it moved some heavy elements' by next to nothing, and Bi's in Bi₂Se₃ by over half."], "structure": {"cell": {"a": 8.501}, "sites": [["Li", "2a", 0, 0, 0], ["Ba", "8c", 0.25, 0.25, 0.25], ["Bi", "6b", 0, 0.5, 0.5], ["O", "12d", 0.25, 0, 0.5], ["O", "12e", 0.2627, 0, 0]], "relaxed_in": "r²SCAN", "starting_structure": "a calculated one from the Materials Project"}, "values": {"sites": {"Li": {"Vzz_1e21_V_per_m2": 0.0}, "Ba": {"Vzz_1e21_V_per_m2": -3.22, "asymmetry": 0.0, "isotope": "137Ba", "quadrupole_coupling_size_MHz": 18.4, "highest_NQR_line_MHz": 9.2}, "Bi": {"Vzz_1e21_V_per_m2": -50.4, "asymmetry": 0.0, "Vzz_axis": "along ⟨100⟩ (towards a neighbouring O)", "isotope": "209Bi", "quadrupole_coupling_size_MHz": 514, "highest_NQR_line_MHz": 85.7}, "O1": {"Vzz_1e21_V_per_m2": 11.7, "asymmetry": 0.0, "isotope": "17O", "quadrupole_coupling_size_MHz": 7.22, "highest_NQR_line_MHz": 2.17}, "O2": {"Vzz_1e21_V_per_m2": 14.5, "asymmetry": 0.0, "isotope": "17O", "quadrupole_coupling_size_MHz": 8.99, "highest_NQR_line_MHz": 2.7}}}, "ground_state": {"method": "r²SCAN", "program": "dft", "energy_above_hull_meV_per_atom": 0, "magnetic_order": "none"}, "notes_on_the_results": {"notes": ["Among the atoms of Bi, Vzz lies along 3 different directions.", "By Löwdin's projections, Bi's p orbital along the axis of Vzz holds 0.58 electrons, and the two across it 0.57 each on average. These counts move charge from anions to cations, so they compare only between sites with like neighbours, and to about 0.03 electron. In our tests an imbalance of under 0.2 electron followed the gradient poorly.", "The remaining notes are on the crystal's structure and ground state.", "At its size, the gap in r²SCAN is typically 20 to 40% too narrow, by our tests, and can be under half the real one."]}, "run_times": {"this_property": ["r²SCAN single point with electric field gradients (20 atoms, 5×5×5 k-mesh, 800 eV cutoff): 53 s on 4 vCPUs (Intel Xeon).", "r²SCAN single point (20 atoms, 5×5×5 k-mesh): 26 s on 4 vCPUs (Intel Xeon).", "Together these used 5.3 vCPU-minutes."]}}